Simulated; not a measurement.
{"formula": "Fe3O4", "space_group": "Fd-3m", "property": "sound speeds, the Debye temperature, and rough estimates of the thermal conductivity", "method": {"name": "Christoffel's equation for sound, starting from the crystal as relaxed in PBE+D3", "program": "dft", "run_in": "PBE+D3", "by_quantity": ["Debye temperature, longitudinal speed of sound, transverse speed of sound: PBE+D3, from the elastic constants"], "in_general": "The elastic constants, from strained cells in the ground state's own method, give the speeds and the Debye temperature. Cahill's model gives the conductivity of a glass, and Slack's formula a rough one for the crystal, with no scattering calculated and the anharmonicity guessed from Poisson's ratio. In our test on 51 measured crystals, with r²SCAN's elastic constants, Slack's was typically off by a factor of 2.6, either way. The ground state's own program gives the stresses. Our own scripts fit the elastic constants to them, and apply the published formulas.", "caveats": ["The ground state's runs didn't search the filling of the open d or f shell, so a state of lower energy, perhaps with a gap, may have been missed."]}, "caution": "Some of these results are doubtful; see the notes after them.", "structure": {"origin_choice": 2, "cell": {"a": 8.338}, "sites": [["Fe", "8a", 0.125, 0.125, 0.125], ["Fe", "16d", 0.5, 0.5, 0.5], ["O", "32e", 0.2544, 0.2544, 0.2544]], "relaxed_in": "PBE+D3", "starting_structure": "a measured one from the Crystallography Open Database"}, "values": {"longitudinal_sound_speed_of_a_polycrystal_in_km/s": 6.83, "shear_sound_speed_of_a_polycrystal_in_km/s": 3.2, "Debye_mean_of_the_sound_speeds_in_km/s": 3.6, "highest_sound_speed_in_any_direction_in_km/s": 6.93, "lowest_sound_speed_in_any_direction_in_km/s": 2.98, "acoustic_impedance_of_a_polycrystal_in_MRayl": 36.3, "Debye_temperature_from_the_elastic_constants_in_K": 492, "least_lattice_thermal_conductivity_at_300_K_by_Cahill's_model_in_W/(m_K)": 1.25, "lattice_thermal_conductivity_at_300_K_by_Slack's_formula_in_W/(m_K)": null}, "notes_on_the_results": {"notes": ["Sound, from the elastic constants by the DFT code's PBE+D3: in a polycrystal 6.83 km/s lengthwise and 3.20 in shear, from a bulk modulus of 175 GPa, a shear modulus of 54.5 GPa and a density of 5.31 g/cm³. Its acoustic impedance is 36.3 MRayl.", "The three waves' speeds in km/s are 6.70, 3.36 and 3.36 along a. Over all directions they range from 2.98 to 6.93.", "Debye temperature: 492 K, from a mean speed of 3.60 km/s, which is over the single crystal's directions and weights the slowest waves most.", "Cahill's model gives 1.25 W/(m K) at 300 K for the conductivity that its lattice would have as a glass, which is roughly the least that it could have.", "In PBE+D3 it is a metal, whose electrons carry and scatter heat, so Slack's estimate is left out."], "on_the_method": {"caveats": ["D3's coefficients change steeply with this crystal's size, which may have given it a false cell, energy, modulus or magnetic order."]}}, "run_times": {"this_calculation": ["PBE+D3 relaxation in a fixed cell for the elastic constants, 3 runs (14 atoms, 12×12×12 k-mesh, spin-polarised): from 16 s (1 step) to 2.3 min (4 steps) on 16 vCPUs, summing to 4.7 min."]}}